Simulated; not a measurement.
{"material": "amorphous SiO₂/largely crystalline HfO₂ with an oxide layer of 75% Mg and 25% B", "family": "dipole layers between amorphous silica and largely crystalline hafnia", "design": {"dopant": "Mg", "codopant": "B", "share": 25}, "added_cations_1e14_per_cm2": {"B": 1.81, "Mg": 5.44}, "method": "Learned potentials made this structure. NEP89 quenched the two films, and PET-MAD relaxed them, and then, with every mass set to 25 u, melted the middle of the stack at 5000 K, held it at 3200 K for 4.5 ps, cooled it to 1400 K in 9 ps and then to 100 K, and relaxed it. r²SCAN at 500 eV (PAW, Γ point, dipole correction) then relaxed it for up to 12 steps, towards 0.12 eV/Å. Atoms tagged 0 stayed where the potentials put them, and those tagged 2 moved as one body. The undoped stacks' and crystalline oxides' values were calculated beforehand in the DFT code, with the same PAW files. A threshold shift is the vacuum step of a blank, which is the same stack with a layer of HfO₂, less this stack's.", "check_against_measurements": "This method missed its check: for six elements, differences between mean shifts were 0.32 V off, where 0.25 was allowed and predicting no change gives 0.44. That supports a large change's direction, and not its size. The other quantities are unchecked.", "limits": "There is no silicon channel, gate metal or fixed charge, and the layer was put at the interface by hand. The potentials have no explicit long-range electrostatics. PET-MAD's energies favour large dipoles more than r²SCAN's do, so it probably exaggerates differences between layers. The slab's free faces can set its gap. The melt's height is fixed by an assumed volume for each oxide, which the added thickness mostly repeats.", "note": "This is one small glass. Its step scatters from glass to glass by 0.6 to 1.2 V, depending on the layer, so only the mean of many is a prediction. A state's shares are as the DFT code divides it among the atoms, and another division would give other shares.", "zero_of_the_shifts": "The blank only adds HfO₂ to HfO₂, which should shift nothing, yet its vacuum step lies 0.26 ± 0.05 V from that of the stack with no layer, for an unknown cause. So the zero of these shifts is unsure by about that much, and those from the blank were mostly more negative than the measured ones. This layer's mean shift is negative from the blank and positive from the stack with no layer, so the calculation doesn't show which way it moves a threshold.", "threshold_shift_of_all_cells_V": {"mean": -0.248, "standard_error": 0.075, "cells": 127, "mean_from_the_stack_with_no_layer": 0.017}, "r2SCAN": {"vacuum_step_hafnia_less_silica_eV": -1.367, "slab_gap_eV": 4.166, "highest_filled_state_shares": {"Si": 0.01, "O": 0.94, "Hf": 0.03, "B": 0.01, "Mg": 0.01}, "lowest_empty_state_shares": {"Si": 0.0, "O": 0.4, "Hf": 0.6, "B": 0.0, "Mg": 0.0}, "threshold_shift_V": -0.485, "largest_force_left_eV_per_angstrom": 0.076, "dopants": {"B": {"effective_coordination_number": 2.89, "oxygen_bond_angstrom": 1.369, "share_of_its_oxygens_on_Si": 0.33, "share_of_its_oxygens_on_Hf": 0.5}, "Mg": {"effective_coordination_number": 4.12, "oxygen_bond_angstrom": 2.028, "share_of_its_oxygens_on_Si": 0.52, "share_of_its_oxygens_on_Hf": 0.48}}, "Si_O_Si_bridges": 42, "oxygens_on_one_Si": 12, "O_O_bonds": 0}, "structure_from_the_learned_potentials": {"cell_angstrom": [10.5, 10.5, 28.0], "elements": "Si Si Si O O O O O Si O O O O O O O O O Si O Si O O O Si O O O O O Si O Si O O Si Si O Si Si Si O O O Si O O O Si O O Si O Si Si O O O O O O O O Si O O O Si Si O Si Si Hf O O Hf Hf O Hf O O O O O O Hf O Hf O Hf Hf O O Hf Hf O O O O Hf O O Hf O O O O Hf Hf Hf O Hf O O O O O Hf O O O O O Hf O Hf Hf O Hf O O O Hf O Hf O O O O O Hf O O O B O O Mg O Mg B O O O Mg O Mg O Mg O Mg", "tags": "10100011001001011011010010101011010110001111011001101101000110010101100012212221222112122222121212221112112111221111212111212122111122222121112111111111111111111", "positions_angstrom": [[5.18, 9.472, 10.504], [5.356, 6.507, 5.751], [5.474, 1.679, 9.092], [4.18, 5.397, 5.59], [1.628, 4.806, 5.519], [1.114, 8.47, 7.685], [4.765, 2.561, 10.282], [4.973, 4.29, 12.334], [8.049, 5.33, 5.963], [6.78, 2.412, 8.416], [9.287, 0.704, 15.094], [6.089, 2.103, 5.899], [2.906, 4.525, 7.815], [2.766, 2.858, 12.288], [0.042, 10.028, 5.887], [10.029, 1.17, 10.463], [4.67, 6.994, 12.32], [6.75, 5.894, 5.158], [2.9, 5.598, 9.034], [5.896, 9.592, 11.947], [1.043, 8.726, 6.093], [5.508, 8.137, 9.647], [2.514, 9.02, 5.534], [9.442, 9.755, 8.219], [0.621, 1.644, 9.399], [4.476, 9.098, 7.438], [3.557, 9.511, 10.693], [7.927, 3.803, 6.472], [1.635, 0.004, 12.278], [8.487, 1.21, 6.668], [0.359, 4.519, 10.11], [2.054, 0.896, 9.742], [0.017, 8.71, 8.843], [0.372, 4.208, 11.7], [3.513, 2.834, 5.878], [2.016, 9.228, 15.821], [8.258, 9.981, 14.546], [0.571, 7.324, 5.433], [4.574, 1.642, 6.251], [4.758, 7.742, 8.271], [4.402, 2.842, 11.833], [9.22, 9.313, 13.363], [5.814, 0.246, 9.734], [6.964, 0.283, 13.947], [0.358, 5.767, 5.872], [0.931, 3.22, 9.397], [0.804, 9.14, 10.245], [5.62, 6.753, 7.334], [9.351, 6.058, 8.398], [1.459, 5.681, 9.774], [9.367, 4.942, 9.585], [4.083, 9.208, 5.857], [4.025, 5.315, 10.179], [1.691, 4.162, 12.634], [9.804, 0.37, 7.091], [9.615, 7.433, 9.2], [4.896, 7.964, 5.132], [0.142, 5.61, 7.493], [4.504, 1.344, 7.855], [7.808, 9.044, 15.778], [2.575, 5.466, 12.328], [0.369, 1.413, 7.795], [4.37, 0.25, 5.433], [4.107, 5.646, 11.783], [9.456, 5.36, 5.136], [9.834, 6.937, 15.418], [3.315, 7.041, 8.438], [2.073, 10.139, 10.749], [5.554, 0.094, 13.18], [8.207, 6.273, 7.284], [3.06, 4.377, 6.191], [7.349, 2.369, 6.88], [6.359, 7.755, 16.752], [9.934, 5.189, 22.812], [6.437, 7.996, 22.867], [8.144, 10.287, 18.801], [1.187, 9.147, 22.436], [9.936, 10.439, 22.813], [8.184, 3.897, 22.441], [1.274, 8.559, 17.123], [1.186, 7.677, 21.046], [1.184, 5.153, 20.854], [2.934, 5.19, 22.807], [8.152, 1.189, 17.36], [0.78, 9.986, 14.98], [2.936, 1.314, 21.337], [9.791, 9.121, 18.603], [8.187, 9.146, 22.44], [6.432, 2.747, 22.868], [6.434, 1.31, 21.342], [1.185, 3.897, 22.435], [8.183, 2.426, 21.054], [6.405, 3.782, 18.866], [2.936, 6.563, 21.337], [8.163, 5.11, 18.7], [4.694, 10.403, 20.855], [2.648, 1.135, 19.044], [2.936, 8.0, 22.863], [4.691, 5.154, 20.856], [4.686, 3.897, 22.438], [0.442, 0.846, 16.857], [3.788, 5.254, 14.884], [1.148, 10.09, 18.748], [8.186, 7.676, 21.051], [2.838, 9.073, 19.152], [8.325, 3.723, 17.197], [8.184, 5.15, 20.857], [4.685, 9.98, 18.663], [5.775, 5.157, 15.048], [2.285, 4.414, 15.718], [4.688, 7.678, 21.049], [9.933, 1.311, 21.34], [10.059, 6.296, 19.046], [1.175, 3.319, 17.366], [1.602, 5.881, 17.029], [6.502, 6.335, 19.25], [8.185, 10.401, 20.858], [6.527, 2.407, 17.397], [6.435, 5.187, 22.814], [10.0, 1.102, 19.253], [4.522, 8.308, 17.415], [2.982, 6.043, 19.214], [1.184, 10.402, 20.853], [9.81, 2.456, 17.733], [9.938, 7.999, 22.863], [3.041, 1.858, 17.152], [4.689, 9.147, 22.438], [1.183, 2.426, 21.046], [1.111, 4.946, 18.752], [2.754, 2.369, 15.248], [6.438, 1.015, 19.29], [9.882, 3.841, 19.168], [6.437, 6.561, 21.341], [4.686, 2.428, 21.048], [9.935, 6.562, 21.339], [6.436, 10.437, 22.816], [2.937, 10.44, 22.806], [3.714, 3.754, 17.642], [2.933, 2.749, 22.861], [6.602, 9.112, 18.391], [4.859, 5.087, 18.723], [4.261, 10.025, 13.939], [9.936, 2.749, 22.865], [2.304, 8.1, 14.719], [10.474, 0.385, 15.66], [5.658, 7.353, 14.979], [5.616, 5.764, 16.962], [4.155, 7.967, 13.916], [7.796, 5.659, 14.902], [10.113, 10.464, 11.934], [8.643, 6.33, 15.675], [4.947, 1.585, 12.718], [5.979, 3.298, 15.722], [4.899, 1.1, 17.346], [0.186, 8.108, 14.162], [8.236, 6.57, 17.084], [10.06, 7.53, 17.416], [1.136, 4.198, 14.133], [2.8, 7.484, 17.888], [2.911, 10.352, 16.496], [2.882, 1.054, 13.667]]}, "structure_after_r2SCAN": {"cell_angstrom": [10.5, 10.5, 28.0], "elements": "Si Si Si O O O O O Si O O O O O O O O O Si O Si O O O Si O O O O O Si O Si O O Si Si O Si Si Si O O O Si O O O Si O O Si O Si Si O O O O O O O O Si O O O Si Si O Si Si Hf O O Hf Hf O Hf O O O O O O Hf O Hf O Hf Hf O O Hf Hf O O O O Hf O O Hf O O O O Hf Hf Hf O Hf O O O O O Hf O O O O O Hf O Hf Hf O Hf O O O Hf O Hf O O O O O Hf O O O B O O Mg O Mg B O O O Mg O Mg O Mg O Mg", "tags": "10100011001001011011010010101011010110001111011001101101000110010101100012212221222112122222121212221112112111221111212111212122111122222121112111111111111111111", "positions_angstrom": [[5.245, 9.448, 10.46], [5.356, 6.507, 5.751], [5.5, 1.644, 9.074], [4.18, 5.397, 5.59], [1.628, 4.806, 5.519], [1.114, 8.47, 7.685], [4.807, 2.503, 10.268], [5.058, 4.225, 12.295], [8.049, 5.33, 5.963], [6.78, 2.412, 8.416], [9.45, 0.451, 14.984], [6.089, 2.103, 5.899], [2.906, 4.525, 7.815], [2.847, 2.777, 12.227], [0.042, 10.028, 5.887], [10.08, 1.169, 10.461], [4.728, 6.947, 12.19], [6.75, 5.894, 5.158], [2.91, 5.591, 9.032], [5.985, 9.546, 11.885], [1.043, 8.726, 6.093], [5.555, 8.108, 9.617], [2.514, 9.02, 5.534], [9.442, 9.755, 8.219], [0.656, 1.646, 9.388], [4.476, 9.098, 7.438], [3.621, 9.519, 10.632], [7.927, 3.803, 6.472], [1.711, -0.044, 12.243], [8.487, 1.21, 6.668], [0.385, 4.512, 10.101], [2.087, 0.886, 9.706], [0.017, 8.71, 8.843], [0.437, 4.168, 11.685], [3.513, 2.834, 5.878], [2.165, 8.89, 15.727], [8.386, 9.777, 14.406], [0.571, 7.324, 5.433], [4.574, 1.642, 6.251], [4.758, 7.742, 8.271], [4.476, 2.772, 11.817], [9.312, 9.132, 13.191], [5.888, 0.208, 9.676], [7.109, 0.164, 13.879], [0.358, 5.767, 5.872], [0.96, 3.224, 9.37], [0.831, 9.136, 10.232], [5.62, 6.753, 7.334], [9.351, 6.058, 8.398], [1.471, 5.689, 9.779], [9.387, 4.938, 9.588], [4.083, 9.208, 5.857], [4.038, 5.238, 10.146], [1.772, 4.061, 12.597], [9.804, 0.37, 7.091], [9.621, 7.432, 9.203], [4.896, 7.964, 5.132], [0.142, 5.61, 7.493], [4.504, 1.344, 7.855], [7.934, 8.782, 15.587], [2.652, 5.38, 12.337], [0.369, 1.413, 7.795], [4.37, 0.25, 5.433], [4.166, 5.573, 11.745], [9.456, 5.36, 5.136], [10.023, 6.671, 15.267], [3.315, 7.041, 8.438], [2.13, 10.126, 10.704], [5.678, 0.026, 13.141], [8.207, 6.273, 7.284], [3.06, 4.377, 6.191], [7.349, 2.369, 6.88], [6.58, 7.442, 16.596], [10.189, 4.798, 22.715], [6.692, 7.604, 22.771], [8.404, 9.924, 18.705], [1.442, 8.756, 22.34], [10.191, 10.048, 22.716], [8.439, 3.505, 22.344], [1.526, 8.177, 17.049], [1.441, 7.286, 20.949], [1.439, 4.761, 20.757], [3.189, 4.798, 22.711], [8.381, 0.848, 17.282], [0.848, 9.577, 14.943], [3.191, 0.922, 21.241], [10.045, 8.771, 18.472], [8.442, 8.755, 22.344], [6.687, 2.355, 22.772], [6.69, 0.919, 21.246], [1.44, 3.506, 22.339], [8.438, 2.034, 20.958], [6.651, 3.415, 18.744], [3.191, 6.172, 21.241], [8.402, 4.768, 18.59], [4.949, 10.011, 20.758], [2.914, 0.783, 18.949], [3.191, 7.608, 22.766], [4.946, 4.762, 20.759], [4.941, 3.505, 22.342], [0.605, 0.53, 16.745], [3.969, 4.875, 14.832], [1.429, 9.728, 18.642], [8.441, 7.285, 20.955], [3.111, 8.72, 19.053], [8.575, 3.392, 17.089], [8.44, 4.758, 20.761], [4.973, 9.647, 18.57], [5.958, 4.838, 14.941], [2.449, 4.09, 15.652], [4.943, 7.286, 20.953], [10.188, 0.919, 21.244], [10.29, 5.947, 18.964], [1.436, 2.963, 17.34], [1.78, 5.55, 16.969], [6.752, 5.959, 19.161], [8.44, 10.009, 20.762], [6.761, 2.065, 17.265], [6.69, 4.796, 22.718], [10.246, 0.74, 19.16], [4.767, 8.035, 17.263], [3.24, 5.684, 19.107], [1.439, 10.011, 20.757], [10.039, 2.113, 17.66], [10.194, 7.607, 22.767], [3.29, 1.522, 17.063], [4.944, 8.756, 22.342], [1.438, 2.034, 20.95], [1.332, 4.596, 18.681], [2.885, 2.076, 15.183], [6.663, 0.629, 19.188], [10.104, 3.494, 19.09], [6.692, 6.169, 21.245], [4.941, 2.036, 20.952], [10.19, 6.17, 21.243], [6.691, 10.046, 22.72], [3.192, 10.048, 22.71], [3.997, 3.394, 17.537], [3.188, 2.358, 22.765], [6.872, 8.743, 18.276], [5.113, 4.726, 18.619], [4.41, 9.915, 13.904], [10.191, 2.357, 22.769], [2.507, 7.841, 14.577], [10.605, 0.056, 15.576], [5.79, 7.03, 14.857], [5.845, 5.452, 16.862], [4.357, 7.847, 13.835], [7.966, 5.396, 14.799], [10.183, 10.369, 11.855], [8.847, 6.045, 15.555], [5.05, 1.515, 12.691], [6.223, 2.98, 15.598], [5.145, 0.731, 17.206], [0.274, 7.874, 13.978], [8.484, 6.254, 16.977], [10.327, 7.15, 17.305], [1.248, 3.982, 14.1], [3.079, 7.144, 17.786], [3.01, 10.048, 16.419], [2.986, 0.878, 13.593]]}, "run_times": ["melt and quench of 2 cells with the learned potential PET-MAD, 64 runs (161 atoms): 2,740 to 5,607 s each on 4 vCPUs (AMD EPYC, Intel Xeon).", "r²SCAN relaxation, 128 runs (161 atoms): 110 to 922 s each on 16 vCPUs (AMD EPYC, Intel Xeon).", "HSE06 single point, 4 runs (161 atoms): 529 to 701 s each on 16 vCPUs (AMD EPYC, Intel Xeon)."]}